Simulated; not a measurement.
{"formula": "Ca2In3Bi3", "space_group": "Pmmm", "property": "Bader charges", "method": {"name": "r²SCAN+rVV10, with Bader's analysis of the density", "program": "our DFT code", "known_error": "In our tests on over 100 crystals, our DFT code's and VASP's mean charges of an element differed by 0.01 e in the median, and by about 0.3 e at most, in perchlorates, where our DFT code's match a calculation with all the electrons."}, "notes": ["Sites are numbered by element in the order of the structure's list, and are given only where an element's atoms differ by 0.05 e or more.", "A Bader charge is not an oxidation state: in a salt it's usually smaller, and in an alloy it also counts how the atoms share the space.", "Our own script averages the atoms' charges, and gives any maximum of the density on a bond between two like atoms of a non-metal or metalloid to those atoms.", "Electrons between the atoms, as in an electride, count as an atom's unless the density has a maximum there.", "The values leave out spin–orbit coupling."], "values": {"mean_charges_e": {"Ca": 1.35, "In": -0.19, "Bi": -0.71}, "charges_of_unlike_sites_e": {"In1": -0.24, "In2": -0.16, "Bi1": -0.88, "Bi2": -0.73, "Bi3": -0.53}, "mean_basin_volumes_Å3": {"Ca": 15.0, "In": 29.0, "Bi": 36.2}}, "structure": {"cell": {"a": 4.715, "b": 5.101, "c": 9.386}, "sites": [["Ca", "2q", 0, 0, 0.2505], ["In", "1e", 0, 0.5, 0], ["In", "2t", 0.5, 0.5, 0.2388], ["Bi", "1b", 0.5, 0, 0], ["Bi", "1d", 0.5, 0, 0.5], ["Bi", "1g", 0, 0.5, 0.5]], "relaxed_in": "r²SCAN+rVV10", "starting_structure": "a calculated one from the Alexandria database"}, "ground_state": {"method": "r²SCAN+rVV10", "program": "our DFT code", "energy_above_hull_meV_per_atom": 61, "magnetic_order": "none"}, "run_times": {"this_property": ["Our DFT code, r²SCAN+rVV10 single point with Bader charges (8 atoms, 392 k-points): 41 s on 4 vCPUs (AMD EPYC)."]}}